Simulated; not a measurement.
{"film": "hydrogenated amorphous silicon nitride (SiN:H) with 20% H", "guest": "Fe", "method": "Plane-wave PAW DFT in our DFT code, at Γ, in fixed periodic cells with one added atom of the guest. Many starts were proposed by a learned potential, and r²SCAN found every structure here, with a cutoff of 330 eV, coarse grids and a held total spin. Energies are single points at those structures, with a free spin and the program's search for lower electronic states, in r²SCAN, r²SCAN+rVV10 and PBEsol at 570 eV, and in HSE06 and DD-PBE0 at 510 eV. (The cutoffs are smooth, and the program's warnings quote their upper ends, 10% higher.) Another method may prefer another site, spin or path than r²SCAN's. DD-PBE0 is PBE0 with 1/ε∞ of exact exchange, here 0.28. A full shell with a wide gap was tested for a magnetic state only in r²SCAN. There is no spin–orbit coupling, and no thermal or zero-point term. A cell's highest filled and lowest empty Kohn–Sham levels are given where they lie at the guest, shifted for its images, which can put them outside the gap.", "cells": "The film is modelled by 5 periodic cells, with no surface, which were chosen from 12 for a low energy and a wide gap. Each was built from chosen groups, with no dangling bond, by Wooten, Winer and Weaire's bond switching on our own rough springs, at a chosen 2.5 g/cm³, so its chemistry is assumed, and a deposited film has more defects. The learned potential PET-MAD-S 1.6 then relaxed each, with or without a brief anneal, and kept whichever of 40 or more local disturbances lowered it, and r²SCAN+rVV10 relaxed it to zero stress. This record uses 4 of them. Once relaxed, the fourth has one twofold N.", "check_against_measurements": "We found no measured energy of solution or charge level to check these against. Ten ions' bonds in silica, two silicate glasses and As₂Se₃ were a mean of 3.7% from those in X-ray absorption, and mostly too long, which missed our mark of 3%. The measured ions have compensating charges nearby, which these lack, and six are in a glass of another composition.", "known_errors": "Cells scatter by a median 0.14 eV, and in 10 trials another seed's first search moved the stablest energy by a mean of 0.15 eV (each about 6% of a typical one), and at worst by 0.65 eV. In cells four times as large, 9 energies at charge +1 moved by a mean of 0.02 eV (about 1%), 16 at +2 by 0.10 eV (2%), and 10 at higher charges by 0.25 eV (5%), and at worst by 0.53 eV. About a tenth of charged sites have a potential that is centred away from the guest, and can be further off. VASP's r²SCAN, at the same structures, differed from 21 energies of solution by a mean of 0.04 eV (1.5%). A search twice as hard found a site over 0.1 eV lower for 16 of 81 charges, and ended that much higher for 3. Real films have rarer and deeper sites, and other defects, than a few small cells do, and their density may differ.", "film_alone": {"atoms_in_a_cell": {"Si": 44, "N": 62, "H": 26}, "density_g_per_cm3": 2.55, "r²SCAN_permittivity_at_Γ_as_a_median_of_three_cells": {"static": 6.71, "optical": 3.53}, "gap_at_Γ_eV": {"r²SCAN": 4.3, "r²SCAN+rVV10": 4.19, "PBEsol": 3.71, "HSE06": 5.17, "DD-PBE0": 6.19}, "flaws_summed_over_these_cells": {"N with 4 bonds": 1, "N with 2 bonds": 1}}, "definitions": "An energy of solution is that of moving one atom from its own crystal (ferromagnetic bcc Fe, relaxed in each semilocal method on a dense mesh), or from the vacuum, to the lowest site found in a cell. Any electrons go to or from the middle of that method's gap. A real contact sets another Fermi level, and each eV higher adds the charge × 1 eV, so a negative energy needn't mean that the metal dissolves. A charge is the whole cell's, and needn't be the guest's oxidation state. Its images are corrected by Kumagai and Oba's scheme. Charges from −1 to +3 were tried. A learned potential relaxed over 100 starts in a cell, in its voids and its bonds, and at each charge r²SCAN relaxed the lowest few and some others. In cell 4 r²SCAN also started from low sites found there for Pt. In cell 2 r²SCAN also started from low sites found there for Co. The guest replaces no atom, so a slow reaction with the film could end lower. A charge has values only if r²SCAN leaves no loose electron, hole or spin in the film in at least half of the cells, though the film's own bonds may take up or give a pair of electrons. A level under 0 or over the gap lies in a band. Two of the film's atoms count as bonded up to 0.33 Å over their covalent radii's sum, unless both are Si, Ge, B or P and they share two or more N, O or C neighbours. A bond is listed as broken or made only if their distance also changes by over 0.5 Å, and a metal's contacts with metals, Si or Ge aren't listed.", "stablest_charge_at_mid-gap": {"r²SCAN": "0", "r²SCAN+rVV10": "0", "PBEsol": "0", "HSE06": "0", "DD-PBE0": "0"}, "its_mean_energy_of_solution_eV": {"from_its_crystal": {"r²SCAN": 0.79, "r²SCAN+rVV10": 0.72, "PBEsol": 1.55}, "from_the_free_atom": {"r²SCAN": -3.84, "r²SCAN+rVV10": -4.16, "PBEsol": -4.11, "HSE06": -3.22, "DD-PBE0": -3.21}}, "references'_moments_μB": {"the_free_atom": 4.0, "an_atom_of_its_crystal": {"r²SCAN": 2.6, "r²SCAN+rVV10": 2.6, "PBEsol": 2.1}}, "mean_charge_levels_over_the_valence_edge_eV": {"r²SCAN": {"+3/+2": -0.52, "+2/0": 1.07, "0/−1": 2.71}, "r²SCAN+rVV10": {"+3/+2": -0.51, "+2/0": 1.06, "0/−1": 2.7}, "PBEsol": {"+3/+2": -0.52, "+2/+1": 0.75, "+1/0": 1.08, "0/−1": 2.14}, "HSE06": {"+3/+2": -0.32, "+2/0": 1.8, "0/−1": 3.64}, "DD-PBE0": {"+3/+2": 0.14, "+2/0": 2.34, "0/−1": 4.25}}, "methods_agree_on": {"the_stablest_charge": true, "the_sign_from_its_crystal": true, "the_sign_from_the_free_atom": true}, "by_charge": {"−1": {"mean_from_its_crystal_eV": {"r²SCAN": 1.34, "r²SCAN+rVV10": 1.33, "PBEsol": 1.84}, "mean_from_the_free_atom_eV": {"r²SCAN": -3.28, "r²SCAN+rVV10": -3.56, "PBEsol": -3.82, "HSE06": -2.17, "DD-PBE0": -2.05}, "r²SCAN_lowest_sites": {"cell 1": {"from_its_crystal_eV": 1.46, "charge_correction_in_that_eV": 0.19, "film's_bonds_changed": {"broken": {"Si–N": 1, "N–H": 1}, "made": {"Si–H": 1}}, "neighbours_Å": "N 1.87, N 2.08, N 2.29, N 2.31, Si 2.40", "guest's_Bader_charge_e": 0.84, "cell's_moment_μB": 3.0, "guest's_Hirshfeld_moment_μB": 2.92, "highest_filled_level": {"over_the_film's_valence_edge_eV": 2.17, "share_on_the_guest": 0.81}, "lowest_empty_level": {"over_the_film's_valence_edge_eV": 3.86, "share_on_the_guest": 0.77}, "atoms_within_3.6_Å_of_the_guest_xyz": "N -0.99 0.87 -1.33; N -0.18 -0.46 2.02; N 0.98 -2.06 0.17; N 1.15 1.87 0.73; Si -1.79 -1.07 1.18; Si 1.19 -1.53 1.83; Si -2.65 0.59 -1.11; H 2.56 -0.37 -1.44; N -2.84 -0.98 -0.35; H -2.47 1.61 0.75; Si -0.70 2.49 -1.64; Si -0.39 0.87 3.08; Si -0.36 -3.21 0.12; Si -0.22 2.99 1.23; Si 2.21 1.22 2.05; N 2.53 -0.48 2.00; H -1.00 -2.92 -1.17; Si 1.92 2.65 -0.70; N -1.41 -2.76 1.44; N 0.99 2.48 -2.16; Si 2.10 -2.55 -1.09; N -1.39 2.17 2.34; N 3.09 -1.23 -1.37"}, "cell 2": {"from_its_crystal_eV": 1.54, "charge_correction_in_that_eV": 0.23, "film's_bonds_changed": {"broken": {"Si–N": 2, "N–H": 1}, "made": {"Si–N": 1, "Si–H": 1}}, "neighbours_Å": "H 1.57, N 2.02, N 2.06, N 2.27", "guest's_Bader_charge_e": 0.82, "cell's_moment_μB": 3.0, "guest's_Hirshfeld_moment_μB": 2.79, "highest_filled_level": {"over_the_film's_valence_edge_eV": 2.75, "share_on_the_guest": 0.74}, "lowest_empty_level": {"over_the_film's_valence_edge_eV": 4.48, "share_on_the_guest": 0.71}, "atoms_within_3.6_Å_of_the_guest_xyz": "H -0.20 -1.37 0.76; N -0.29 1.25 1.56; N 1.53 0.65 -1.23; Si 1.39 -1.21 1.23; N -2.13 -0.09 -0.78; H -2.46 0.68 -0.19; Si 0.43 2.65 1.00; N 0.22 -2.41 -1.71; N 2.88 -0.11 1.00; Si 0.92 0.57 -2.89; N 0.36 3.03 -0.73; Si 3.12 -0.04 -0.79; Si -2.12 0.31 -2.51; N -0.70 1.22 -3.00; Si -2.95 -1.59 -0.29; N 1.87 -2.77 0.52; Si 1.85 -2.69 -1.18; N 1.00 -1.64 2.90; N -1.90 -2.94 -0.08; Si -0.87 1.54 3.13"}, "cell 3": {"from_its_crystal_eV": 1.16, "charge_correction_in_that_eV": 0.21, "film's_bonds_changed": {"broken": {"Si–N": 2, "N–H": 1}, "made": {"Si–N": 2, "Si–H": 1}}, "neighbours_Å": "H 1.60, N 1.94, N 2.03, N 2.51", "guest's_Bader_charge_e": 0.76, "cell's_moment_μB": 3.0, "guest's_Hirshfeld_moment_μB": 2.75, "highest_filled_level": {"over_the_film's_valence_edge_eV": 2.28, "share_on_the_guest": 0.76}, "lowest_empty_level": {"over_the_film's_valence_edge_eV": 4.01, "share_on_the_guest": 0.77}, "atoms_within_3.6_Å_of_the_guest_xyz": "H 1.56 -0.03 0.35; N -1.56 -1.12 -0.23; N -1.02 0.88 1.52; Si 1.63 -1.19 -0.94; H -0.29 1.12 2.19; N 0.43 -1.04 -2.25; Si -0.99 -1.89 -1.58; Si -1.51 2.39 0.82; N -0.54 2.84 -0.56; H 1.70 -2.62 -0.73; Si -2.39 -1.90 0.99; H 0.33 3.30 -0.30; N 1.61 1.41 -2.62; Si -2.38 0.36 2.57; Si 0.68 0.18 -3.46"}, "cell 4": {"from_its_crystal_eV": 1.2, "charge_correction_in_that_eV": 0.25, "film's_bonds_changed": {"broken": {"Si–N": 3}, "made": {"Si–N": 2}}, "neighbours_Å": "H 1.61, N 1.97, Si 2.45", "guest's_Bader_charge_e": 0.62, "cell's_moment_μB": 3.0, "guest's_Hirshfeld_moment_μB": 2.85, "highest_filled_level": {"over_the_film's_valence_edge_eV": 2.38, "share_on_the_guest": 0.32}, "lowest_empty_level": {"over_the_film's_valence_edge_eV": 3.94, "share_on_the_guest": 0.77}, "atoms_within_3.6_Å_of_the_guest_xyz": "H -0.09 -1.23 -1.04; N 1.21 1.28 0.86; Si 1.64 -1.16 -1.10; Si -0.56 1.67 -1.70; N -1.83 -1.64 1.66; N 0.29 0.11 2.96; H -2.48 -1.44 0.90; Si 1.20 2.81 0.32; N -0.19 3.07 -0.64; Si 1.65 1.06 2.46; N 3.11 -0.35 -0.61; N 0.55 -2.62 1.89; N 1.75 -0.80 -2.77; Si -1.01 -3.10 1.41; N 0.59 1.71 -3.08; N 1.85 -2.95 -0.82"}}}, "0": {"mean_from_its_crystal_eV": {"r²SCAN": 0.79, "r²SCAN+rVV10": 0.72, "PBEsol": 1.55}, "mean_from_the_free_atom_eV": {"r²SCAN": -3.84, "r²SCAN+rVV10": -4.16, "PBEsol": -4.11, "HSE06": -3.22, "DD-PBE0": -3.21}, "r²SCAN_lowest_sites": {"cell 1": {"from_its_crystal_eV": 1.02, "film's_bonds_changed": {"broken": {"Si–N": 1, "N–H": 1}, "made": {"Si–H": 1}}, "neighbours_Å": "N 1.88, N 2.15, N 2.23, N 2.29", "guest's_Bader_charge_e": 1.24, "cell's_moment_μB": 4.0, "guest's_Hirshfeld_moment_μB": 3.49, "highest_filled_level": {"over_the_film's_valence_edge_eV": 1.06, "share_on_the_guest": 0.88}, "lowest_empty_level": {"over_the_film's_valence_edge_eV": 2.56, "share_on_the_guest": 0.77}, "atoms_within_3.6_Å_of_the_guest_xyz": "N -1.38 0.91 -0.91; N 0.51 -2.05 0.40; N 0.70 1.87 0.99; N -0.77 -0.42 2.11; Si 0.67 -1.52 2.08; N 2.00 -0.47 2.27; Si -1.13 2.51 -1.33; Si -2.34 -1.17 1.61; Si 1.49 2.66 -0.41; N 2.66 -1.24 -1.14; N 0.55 2.47 -1.88; Si 1.72 1.24 2.34; Si 1.67 -2.57 -0.83; Si -3.04 0.60 -0.76; N -3.12 -0.99 0.01; Si -0.82 -3.23 0.40; H 2.49 -0.88 -2.07; H -1.46 -2.95 -0.89; Si -0.69 2.99 1.51; N 2.91 1.77 -0.76; H 0.82 -2.78 -2.02; H -2.95 1.60 1.10; Si -0.91 0.86 3.31; H -0.76 -1.28 -3.27"}, "cell 2": {"from_its_crystal_eV": 1.15, "film's_bonds_changed": {"broken": {"Si–N": 2, "N–H": 1}, "made": {"Si–N": 1, "Si–H": 1}}, "neighbours_Å": "H 1.66, N 1.91, N 2.05, N 2.18", "guest's_Bader_charge_e": 1.22, "cell's_moment_μB": 4.0, "guest's_Hirshfeld_moment_μB": 3.42, "highest_filled_level": {"over_the_film's_valence_edge_eV": 0.98, "share_on_the_guest": 0.74}, "lowest_empty_level": {"over_the_film's_valence_edge_eV": 2.74, "share_on_the_guest": 0.77}, "atoms_within_3.6_Å_of_the_guest_xyz": "H 0.12 -1.47 0.75; N -0.09 0.96 1.65; N 1.61 0.33 -1.21; N -2.02 -0.33 -0.76; H -2.48 0.42 -0.25; Si 1.58 -1.52 1.32; Si 0.58 2.42 1.07; N 0.46 2.72 -0.67; Si 1.04 0.28 -2.90; N 2.92 -0.38 1.01; N -0.58 0.94 -2.98; N 0.36 -2.68 -1.68; Si -2.01 0.03 -2.52; Si 3.23 -0.33 -0.79; Si -2.82 -1.86 -0.26; Si -0.76 1.25 3.21; Si 2.07 2.29 -1.72"}, "cell 3": {"from_its_crystal_eV": 0.68, "film's_bonds_changed": {"broken": {"Si–N": 2, "N–H": 1}, "made": {"Si–N": 2, "Si–H": 1}}, "neighbours_Å": "H 1.85, N 1.93, N 2.09, N 2.27, N 2.43", "guest's_Bader_charge_e": 1.22, "cell's_moment_μB": 4.0, "guest's_Hirshfeld_moment_μB": 3.43, "highest_filled_level": {"over_the_film's_valence_edge_eV": 0.8, "share_on_the_guest": 0.84}, "lowest_empty_level": {"over_the_film's_valence_edge_eV": 2.62, "share_on_the_guest": 0.75}, "atoms_within_3.6_Å_of_the_guest_xyz": "H 1.65 -0.60 0.60; N -1.06 -1.60 0.22; N -0.74 0.44 1.91; N -0.16 2.26 -0.11; N 0.80 -1.47 -1.76; H 0.09 0.43 2.50; Si 2.02 -1.61 -0.52; Si -1.16 2.00 1.35; Si -0.60 -2.41 -1.16; H 0.74 2.68 0.12; N 1.97 0.95 -2.13; Si 1.06 -0.28 -3.03; Si -1.97 -2.35 1.43; N -2.77 1.96 0.86; H 1.88 -2.95 -0.03; Si -0.76 3.07 -1.62"}, "cell 4": {"from_its_crystal_eV": 0.29, "film's_bonds_changed": {"broken": {"Si–N": 3, "Si–H": 1}, "made": {"Si–N": 2, "Si–H": 1}}, "neighbours_Å": "N 2.01, N 2.35, N 2.40, N 2.40, Si 2.43", "guest's_Bader_charge_e": 0.98, "cell's_moment_μB": 4.0, "guest's_Hirshfeld_moment_μB": 3.48, "highest_filled_level": {"over_the_film's_valence_edge_eV": 1.65, "share_on_the_guest": 0.29}, "lowest_empty_level": {"over_the_film's_valence_edge_eV": 3.01, "share_on_the_guest": 0.81}, "atoms_within_3.6_Å_of_the_guest_xyz": "N 1.09 1.68 0.22; N 0.23 0.52 2.28; H -0.85 0.98 -1.98; N -1.89 -1.16 0.93; N 0.46 -2.05 1.16; Si 1.56 -0.76 -1.70; H -2.61 -1.04 0.22; Si 1.61 1.49 1.80; Si 0.53 -1.12 2.60; Si -1.08 -2.67 0.71; H 1.30 -2.56 0.97; N 3.04 0.07 -1.28; Si 1.13 3.20 -0.33; N -1.27 -3.04 -1.00; N 1.81 -2.58 -1.51; Si -0.63 2.35 -2.57; Si 3.58 -0.20 0.28"}}}, "+1": {"mean_from_its_crystal_eV": {"r²SCAN": 1.99, "r²SCAN+rVV10": 1.88, "PBEsol": 2.33}, "mean_from_the_free_atom_eV": {"r²SCAN": -2.63, "r²SCAN+rVV10": -3.0, "PBEsol": -3.33, "HSE06": -2.03, "DD-PBE0": -1.99}, "r²SCAN_lowest_sites": {"cell 1": {"from_its_crystal_eV": 2.51, "charge_correction_in_that_eV": 0.26, "film's_bonds_changed": "none", "neighbours_Å": "N 2.02, N 2.08, N 2.17", "guest's_Bader_charge_e": 0.79, "cell's_moment_μB": 3.0, "guest's_Hirshfeld_moment_μB": 2.88, "highest_filled_level": {"over_the_film's_valence_edge_eV": 1.61, "share_on_the_guest": 0.77}, "lowest_empty_level": {"over_the_film's_valence_edge_eV": 3.45, "share_on_the_guest": 0.65}, "atoms_within_3.6_Å_of_the_guest_xyz": "N 1.81 0.63 -0.66; N -1.77 -0.08 1.08; N -0.51 -1.96 -0.78; H 2.39 0.59 0.18; H -2.40 -0.82 0.77; H -1.43 -2.26 -0.45; Si -0.57 -1.38 -2.43; N -1.45 0.10 -2.46; N -1.05 2.46 1.11; Si -2.41 1.54 0.66; Si 2.27 -0.87 -1.68; H 1.20 -1.18 2.62; Si 0.73 -3.12 -0.40; Si 1.83 2.28 -1.38; Si -1.53 -0.43 2.85; N 2.22 -2.35 -0.76; N 1.07 -1.18 -3.00; Si -0.43 1.26 -3.27; N -2.86 1.85 -1.00"}, "cell 2": {"from_its_crystal_eV": 2.52, "charge_correction_in_that_eV": 0.27, "film's_bonds_changed": "none", "neighbours_Å": "H 1.54, N 2.05, N 2.14, N 2.30, N 2.30", "guest's_Bader_charge_e": 0.85, "cell's_moment_μB": 3.0, "guest's_Hirshfeld_moment_μB": 2.77, "highest_filled_level": {"over_the_film's_valence_edge_eV": 0.95, "share_on_the_guest": 0.79}, "lowest_empty_level": {"over_the_film's_valence_edge_eV": 2.6, "share_on_the_guest": 0.73}, "atoms_within_3.6_Å_of_the_guest_xyz": "H -0.15 -0.62 1.40; N 1.59 1.05 -0.76; N -2.05 0.28 -0.54; N 0.33 -1.80 -1.40; Si 1.54 -0.75 1.54; N -0.46 1.97 1.09; H -2.45 1.00 0.07; Si 1.05 2.41 0.38; H -1.16 2.42 0.50; Si 1.05 1.17 -2.51; Si 1.97 -2.15 -0.88; Si -2.78 -1.24 0.01; N -1.64 -2.56 0.27; N 1.85 -2.34 0.81; Si -2.02 0.79 -2.25; N -0.59 1.74 -2.66; N 3.03 0.31 1.32; Si 0.00 -1.33 -3.05; Si 3.32 0.42 -0.45; N -1.60 -0.69 -2.99; Si -0.79 -3.19 -1.08; N 1.17 -1.09 3.22"}, "cell 3": {"from_its_crystal_eV": 2.21, "charge_correction_in_that_eV": 0.3, "film's_bonds_changed": {"broken": {"Si–N": 2, "N–H": 1}, "made": {"Si–N": 2, "Si–H": 1}}, "neighbours_Å": "N 1.80, N 1.93, H 1.95, N 2.21, N 2.27", "guest's_Bader_charge_e": 1.32, "cell's_moment_μB": 3.0, "guest's_Hirshfeld_moment_μB": 2.65, "lowest_empty_level": {"over_the_film's_valence_edge_eV": 0.55, "share_on_the_guest": 0.45}, "atoms_within_3.6_Å_of_the_guest_xyz": "N -0.91 -1.53 0.23; N -0.59 0.50 1.77; H 1.78 -0.49 0.63; N 0.87 -1.19 -1.65; N 0.01 2.26 -0.20; H 0.26 0.42 2.33; Si -0.44 -2.32 -1.20; Si -1.00 2.12 1.26; Si 2.19 -1.46 -0.49; H 0.95 2.60 0.01; N 2.13 1.09 -2.19; Si 1.20 -0.13 -3.06; Si -1.87 -2.31 1.44; N -2.61 2.05 0.79; H 1.99 -2.84 -0.12; Si -1.91 -0.01 2.97"}, "cell 4": {"from_its_crystal_eV": 0.73, "charge_correction_in_that_eV": 0.25, "film's_bonds_changed": {"broken": {"Si–N": 3, "Si–H": 1}, "made": {"Si–N": 2, "Si–H": 1}}, "neighbours_Å": "N 1.94, N 2.16, N 2.24, N 2.41, Si 2.57", "guest's_Bader_charge_e": 1.02, "cell's_moment_μB": 3.0, "guest's_Hirshfeld_moment_μB": 3.08, "highest_filled_level": {"over_the_film's_valence_edge_eV": 0.4, "share_on_the_guest": 0.82}, "lowest_empty_level": {"over_the_film's_valence_edge_eV": 1.74, "share_on_the_guest": 0.26}, "atoms_within_3.6_Å_of_the_guest_xyz": "N 1.05 1.63 0.09; N 0.38 -1.90 0.96; N 0.15 0.56 2.16; H -0.85 0.94 -2.02; N -1.97 -1.13 0.81; Si 1.61 -0.80 -1.83; Si 1.57 1.50 1.70; Si 0.46 -1.07 2.50; H 1.26 -2.35 0.76; H -2.70 -1.02 0.11; Si -1.15 -2.63 0.59; N 3.00 0.06 -1.37; Si 1.05 3.17 -0.45; N 1.72 -2.56 -1.60; N -1.32 -3.01 -1.13; Si 3.54 -0.20 0.20; Si -0.72 2.31 -2.64; Si -1.14 1.29 3.14"}}}, "+2": {"mean_from_its_crystal_eV": {"r²SCAN": 2.95, "r²SCAN+rVV10": 2.79, "PBEsol": 3.43}, "mean_from_the_free_atom_eV": {"r²SCAN": -1.68, "r²SCAN+rVV10": -2.1, "PBEsol": -2.23, "HSE06": -1.64, "DD-PBE0": -1.69}, "r²SCAN_lowest_sites": {"cell 1": {"from_its_crystal_eV": 3.33, "charge_correction_in_that_eV": 1.01, "film's_bonds_changed": "none", "neighbours_Å": "N 2.01, N 2.11, N 2.12, N 2.22, N 2.46", "guest's_Bader_charge_e": 1.25, "cell's_moment_μB": 4.0, "guest's_Hirshfeld_moment_μB": 3.47, "highest_filled_level": {"over_the_film's_valence_edge_eV": -0.11, "share_on_the_guest": 0.86}, "lowest_empty_level": {"over_the_film's_valence_edge_eV": 1.34, "share_on_the_guest": 0.76}, "atoms_within_3.6_Å_of_the_guest_xyz": "N -1.97 -0.13 -0.38; N 1.05 1.47 -1.08; N 1.26 -1.01 1.38; N -0.23 1.89 1.15; H 0.60 -1.78 1.49; H 1.86 1.47 -0.43; N 1.59 -1.23 -1.42; Si 0.10 2.79 -0.33; Si 1.69 0.32 -2.27; Si 2.43 -1.48 0.16; N -0.98 -2.35 -1.52; Si -2.03 -1.07 -1.90; H -1.10 -2.71 -0.59; Si -1.71 1.34 2.06; Si -2.49 1.57 -0.58; N -1.83 -0.48 2.41; Si -2.79 -1.10 0.99; Si 1.21 2.19 2.17; N -1.43 2.81 -1.05; Si 0.57 -2.50 -2.17; Si 1.48 -0.49 3.11; N -1.49 -0.13 -3.19; N 2.76 1.89 1.16; N 0.74 1.02 3.35"}, "cell 2": {"from_its_crystal_eV": 3.3, "charge_correction_in_that_eV": 1.03, "film's_bonds_changed": "none", "neighbours_Å": "H 1.81, N 2.04, N 2.06, N 2.09", "guest's_Bader_charge_e": 1.26, "cell's_moment_μB": 4.0, "guest's_Hirshfeld_moment_μB": 3.55, "lowest_empty_level": {"over_the_film's_valence_edge_eV": 0.65, "share_on_the_guest": 0.81}, "atoms_within_3.6_Å_of_the_guest_xyz": "H 0.83 1.06 -1.20; N 0.99 1.10 1.41; N -0.78 -1.64 -0.97; N -1.65 1.11 -0.63; H 1.74 0.48 1.72; H -0.11 -2.40 -0.81; H -1.27 1.87 -1.21; Si -0.24 1.35 2.69; N -0.69 -0.28 2.98; Si 1.60 0.89 -2.48; Si -2.39 1.85 0.82; Si -0.68 -1.30 -2.78; H 2.48 -1.92 0.14; Si 1.76 2.64 1.01; Si -2.82 0.34 -1.74; Si -2.44 -2.25 -0.35; N 0.82 -0.52 -3.19; H 0.29 -2.77 1.90; N -1.24 2.52 1.87; Si -2.28 -0.83 2.42; N -3.06 0.44 1.56; N -2.36 -2.32 1.38"}, "cell 3": {"from_its_crystal_eV": 2.97, "charge_correction_in_that_eV": 0.9, "film's_bonds_changed": {"broken": {"Si–N": 1}, "made": {"Si–N": 2}}, "neighbours_Å": "N 1.98, N 2.16, N 2.40, N 2.41", "guest's_Bader_charge_e": 1.26, "cell's_moment_μB": 4.0, "guest's_Hirshfeld_moment_μB": 3.53, "highest_filled_level": {"over_the_film's_valence_edge_eV": -0.04, "share_on_the_guest": 0.88}, "lowest_empty_level": {"over_the_film's_valence_edge_eV": 1.42, "share_on_the_guest": 0.8}, "atoms_within_3.6_Å_of_the_guest_xyz": "N 1.58 -0.97 0.71; N -0.07 2.00 0.81; N 0.79 -1.43 -1.75; N -0.90 -1.59 1.56; H 0.09 -2.16 -1.74; Si 0.84 -1.81 1.95; Si 2.14 -1.70 -0.68; N -2.00 1.88 -0.94; Si -0.64 2.82 -0.59; Si 1.53 2.25 1.41; Si -1.90 -0.35 2.40; N -2.91 0.18 1.05; H -0.33 0.28 -3.15; N -0.77 0.83 2.98; H 2.65 0.31 1.95; N 0.54 2.72 -1.83; H -2.24 -0.21 -2.47; Si 0.82 -0.57 -3.26; N 2.17 1.07 2.41; Si -1.76 -2.91 0.81; Si -3.03 1.79 0.49; Si 0.88 0.50 3.44"}, "cell 4": {"from_its_crystal_eV": 2.19, "charge_correction_in_that_eV": 0.91, "film's_bonds_changed": {"broken": {"Si–N": 3, "Si–H": 1}, "made": {"Si–N": 2, "Si–H": 1}}, "neighbours_Å": "N 1.97, N 2.14, N 2.18, H 2.19, N 2.33", "guest's_Bader_charge_e": 1.26, "cell's_moment_μB": 4.0, "guest's_Hirshfeld_moment_μB": 3.55, "highest_filled_level": {"over_the_film's_valence_edge_eV": -0.33, "share_on_the_guest": 0.88}, "lowest_empty_level": {"over_the_film's_valence_edge_eV": 1.24, "share_on_the_guest": 0.81}, "atoms_within_3.6_Å_of_the_guest_xyz": "N 1.45 1.33 -0.06; N -1.56 -1.33 0.62; N 0.56 0.35 2.08; H -0.36 0.63 -2.07; N 0.81 -2.04 0.78; H -2.35 -1.30 -0.04; Si 1.98 1.25 1.55; Si 0.88 -1.30 2.35; Si -0.68 -2.84 0.41; H 1.72 -2.41 0.53; Si 1.50 2.89 -0.60; Si -0.71 1.08 3.07; Si -0.28 2.00 -2.74; N 0.06 3.14 -1.50; Si -2.50 -1.17 2.17; N -2.32 0.49 2.61; Si 2.38 -1.20 -2.32"}}}, "+3": {"mean_from_its_crystal_eV": {"r²SCAN": 5.62, "r²SCAN+rVV10": 5.4, "PBEsol": 5.8}, "mean_from_the_free_atom_eV": {"r²SCAN": 0.99, "r²SCAN+rVV10": 0.51, "PBEsol": 0.15, "HSE06": 1.27, "DD-PBE0": 1.26}, "r²SCAN_lowest_sites": {"cell 1": {"from_its_crystal_eV": 5.92, "charge_correction_in_that_eV": 2.14, "film's_bonds_changed": {"broken": {"N–H": 1}, "made": {"N–H": 1}}, "neighbours_Å": "N 1.95, N 2.02, N 2.08, N 2.15, N 2.42", "guest's_Bader_charge_e": 1.54, "cell's_moment_μB": 5.0, "guest's_Hirshfeld_moment_μB": 3.88, "lowest_empty_level": {"over_the_film's_valence_edge_eV": -0.56, "share_on_the_guest": 0.84}, "atoms_within_3.6_Å_of_the_guest_xyz": "N 0.85 1.36 -1.10; N -1.98 -0.12 -0.37; N 1.20 -1.01 1.36; N -0.28 1.80 1.14; H 0.55 -1.78 1.51; N 1.54 -1.24 -1.40; H 2.21 1.37 0.29; Si 0.08 2.75 -0.37; Si 1.63 0.33 -2.24; Si 2.40 -1.52 0.16; N -0.97 -2.32 -1.45; Si -2.05 -1.09 -1.88; H -1.11 -2.74 -0.55; Si -1.80 1.29 2.08; Si -2.53 1.58 -0.56; N -1.87 -0.52 2.41; Si -2.83 -1.12 0.99; Si 1.06 2.19 2.22; Si 0.55 -2.53 -2.15; N -1.51 2.87 -0.98; N 2.69 1.82 1.10; Si 1.43 -0.52 3.13; N -1.52 -0.18 -3.19; N 0.68 0.99 3.38"}, "cell 2": {"from_its_crystal_eV": 5.95, "charge_correction_in_that_eV": 1.88, "film's_bonds_changed": {"broken": {"Si–N": 1}, "made": {"Si–N": 1}}, "neighbours_Å": "N 1.94, N 2.13, N 2.22, N 2.44, N 2.62", "guest's_Bader_charge_e": 1.53, "cell's_moment_μB": 5.0, "guest's_Hirshfeld_moment_μB": 3.94, "lowest_empty_level": {"over_the_film's_valence_edge_eV": -0.64, "share_on_the_guest": 0.83}, "atoms_within_3.6_Å_of_the_guest_xyz": "N 0.93 1.67 -0.30; N -1.59 -1.21 -0.73; N -1.82 1.24 -0.29; N -0.18 -2.15 1.14; Si -2.56 -0.23 0.43; N -1.72 -0.11 1.98; H 1.32 0.56 -2.46; Si 2.20 1.85 0.89; N 2.90 0.26 1.05; Si -0.88 -1.49 2.62; Si -1.61 -2.73 0.14; Si -2.01 1.52 -2.04; Si 0.17 3.14 -0.90; H 0.82 -0.11 3.27; H 3.38 0.13 0.15; N -1.75 0.12 -2.97; N 2.54 -1.79 -1.62; Si -2.14 2.72 0.63; H 1.63 2.20 2.21; Si -2.11 -1.46 -2.43"}, "cell 3": {"from_its_crystal_eV": 5.5, "charge_correction_in_that_eV": 2.07, "film's_bonds_changed": {"broken": {"Si–N": 1}, "made": {"Si–N": 2}}, "neighbours_Å": "N 1.94, N 2.11, N 2.21, N 2.30", "guest's_Bader_charge_e": 1.55, "cell's_moment_μB": 5.0, "guest's_Hirshfeld_moment_μB": 3.94, "lowest_empty_level": {"over_the_film's_valence_edge_eV": -0.85, "share_on_the_guest": 0.83}, "atoms_within_3.6_Å_of_the_guest_xyz": "N 1.64 -0.81 0.65; N 0.12 2.00 0.67; N -0.76 -1.48 1.47; N 0.86 -1.20 -1.76; H 0.20 -1.98 -1.81; Si 0.98 -1.72 1.92; Si 2.27 -1.55 -0.75; N -1.83 1.96 -1.04; N -2.72 0.28 0.95; Si -1.77 -0.24 2.34; Si -0.46 2.89 -0.69; N -0.60 0.93 2.88; Si 1.70 2.33 1.31; H -0.19 0.44 -3.27; H -2.09 -0.11 -2.59; Si -1.62 -2.83 0.73; Si -2.87 1.90 0.40; Si 0.95 -0.41 -3.33; N 0.70 2.83 -1.94; N 2.34 1.19 2.34; N -2.74 -2.17 -0.51; H 2.92 0.45 1.96; Si 1.05 0.61 3.37"}, "cell 4": {"from_its_crystal_eV": 5.11, "charge_correction_in_that_eV": 2.12, "film's_bonds_changed": {"broken": {"Si–N": 3, "Si–H": 1}, "made": {"Si–N": 2, "Si–H": 1}}, "neighbours_Å": "N 1.92, N 2.08, N 2.11, N 2.18, H 2.21", "guest's_Bader_charge_e": 1.53, "cell's_moment_μB": 5.0, "guest's_Hirshfeld_moment_μB": 3.94, "lowest_empty_level": {"over_the_film's_valence_edge_eV": -1.04, "share_on_the_guest": 0.86}, "atoms_within_3.6_Å_of_the_guest_xyz": "N 1.39 1.33 -0.13; N 0.49 0.40 1.98; N -1.59 -1.27 0.53; N 0.76 -1.93 0.68; H -0.38 0.63 -2.08; H -2.38 -1.22 -0.12; Si 0.83 -1.26 2.30; Si 1.96 1.29 1.49; H 1.71 -2.22 0.42; Si -0.73 -2.80 0.32; Si -0.79 1.13 3.02; Si 1.46 2.91 -0.69; Si -0.34 2.00 -2.80; Si -2.55 -1.13 2.11; N 0.00 3.14 -1.56; N -2.37 0.54 2.53"}}}}, "doubts": ["Some of these results are doubtful; see the notes after them."], "notes_on_the_results": {"doubts": ["At charge +1 in cell 2, the film ends 0.31 eV lower in r²SCAN once the guest is taken out again, and that gain isn't counted.", "At charge +1, the cells' sites rank quite differently in PBEsol than in r²SCAN, so the mean there is probably too high, and its levels unsure.", "At charge +2 in cell 4, the guest binds to or undoes a flaw of the cell's own (N with 2 bonds), which may hold some of the charge, and may be rarer in a real film.", "At charge +3 in cell 4, the state in PBEsol has a moment of about 3 μB, but the structure was found with 5.", "At charge +3 in cell 4, the guest binds to or undoes a flaw of the cell's own (N with 2 bonds), which may hold some of the charge, and may be rarer in a real film."]}, "run_times": ["the guest's starting places, by geometry alone, 4 runs: 25 to 53 s each on 4 vCPUs (Intel Xeon).", "relaxations with a learned potential, and not DFT, 40 runs (133 atoms): 7 to 32 s each on one shared H100.", "relaxations at each charge, in r²SCAN at the searches' cutoff, in our DFT code, 4 runs (133 atoms): 342 to 462 s each on one H100.", "single points in r²SCAN, then r²SCAN+rVV10, then PBEsol, with the search for lower states, in our DFT code, 24 runs (132 to 133 atoms): 40 to 520 s each on 8 vCPUs (AMD EPYC, AMD EPYC 9755).", "single points in HSE06, then DD-PBE0, with the search for lower states, in our DFT code, 4 runs (132 atoms): 13 to 18 s each on one H200.", "relaxations of the film with the guest taken out, in r²SCAN at the searches' cutoff, in our DFT code, 11 runs (132 atoms): 120 to 679 s each on 4 vCPUs (AMD EPYC 9755).", "single points in r²SCAN, with the search for lower states, in our DFT code, 11 runs (132 atoms): 57 to 264 s each on 8 vCPUs (AMD EPYC 9755, Intel Xeon 6975P-C).", "single points in HSE06, then DD-PBE0, with the search for lower states, in our DFT code, 20 runs (133 atoms): 30 to 45 s each on one H100.", "relaxations at each charge, in r²SCAN at the searches' cutoff, in our DFT code, 11 runs (133 atoms): 358 to 2,820 s each on 4 vCPUs (AMD EPYC 9755).", "the free atom in r²SCAN, in our DFT code (1 atoms): 56 s on 8 vCPUs (AMD EPYC).", "the free atom in r²SCAN+rVV10, in our DFT code (1 atoms): 90 s on 8 vCPUs (AMD EPYC).", "the free atom in PBEsol, in our DFT code (1 atoms): 75 s on 8 vCPUs (AMD EPYC).", "the free atom in HSE06, in our DFT code (1 atoms): 60 s on 8 vCPUs (AMD EPYC).", "the free atom in DD-PBE0, in our DFT code (1 atoms): 109 s on 8 vCPUs (Intel Xeon).", "the guest's own crystal, relaxed in r²SCAN, in our DFT code (1 atoms): 8 s on 8 vCPUs (AMD EPYC).", "the guest's own crystal, relaxed in r²SCAN+rVV10, in our DFT code (1 atoms): 10 s on 8 vCPUs (AMD EPYC).", "the guest's own crystal, relaxed in PBEsol, in our DFT code (1 atoms): 7 s on 8 vCPUs (AMD EPYC)."]}